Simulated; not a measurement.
{"formula": "SrAu2Zn", "space_group": "R-3m", "property": "Mössbauer parameters", "of": {"nucleus": "197Au"}, "method": {"name": "r²SCAN", "program": "dft", "known_error": "Those of linear gold(I) were 11 to 38% too small, and those of square-planar gold(III) up to 1.9 mm/s off, most of all where the measured one is near zero."}, "notes": ["Spin–orbit coupling is left out, which can move the gradients at and beside Au. In our tests it moved some heavy elements' by next to nothing, and Bi's in Bi₂Se₃ by over half.", "The line was fitted to shifts from −1.47 to +2.45 mm/s, so one outside that range may be further off."], "structure": {"cell": {"a": 4.519, "c": 15.886}, "sites": [["Sr", "3a", 0, 0, 0], ["Au", "6c", 0, 0, 0.2059], ["Zn", "3b", 0, 0, 0.5]], "relaxed_in": "r²SCAN", "starting_structure": "a calculated one from the Alexandria database"}, "values": {"sites": {"Au": {"isomer_shift_mm_per_s": null, "quadrupole_splitting_mm_per_s": 2.2, "Vzz_1e21_V_per_m2": 20.7, "asymmetry": 0, "Vzz_axis": "along c"}}}, "ground_state": {"method": "r²SCAN", "program": "dft", "energy_above_hull_meV_per_atom": 35, "magnetic_order": "none"}, "notes_on_the_results": {"notes": ["The parameters are for atoms at rest. Velocities are for the γ ray of 77.3 keV. The splitting has the sign of eQVzz, for the ground level's tabulated quadrupole moment Q of +547 mb (Stone, IAEA, INDC(NDS)-0833, 2021).", "At Au the isomer shift comes out as +4.77 mm/s.", "By Löwdin's projections in the DFT code, Au's d orbitals hold 9.75 electrons, and dxy + dx²−y² − (dxz + dyz)/2 − dz² is −0.01, with z along the axis of Vzz. These counts move charge from anions to cations, so they compare only between sites with like neighbours, and to about 0.03 electron. A positive imbalance makes Vzz more positive, but uneven p orbitals, which aren't counted, often outweigh it.", "The isomer shift is against a source in Pt, from the density at the nucleus by a straight line that is fitted to the measured shifts of 12 sites. It misses those by nearly a fifth of their range, so the shift isn't given as a value.", "The remaining notes are on the crystal's structure and ground state.", "Another structure of this formula, one from Alexandria in space group Pnma, lies 9 meV per atom below the crystal."]}, "run_times": {"this_property": ["r²SCAN single point with electric field gradients (4 atoms, 12,800 k-points): 2.4 min on 4 vCPUs (Intel Xeon).", "r²SCAN single point with electric field gradients on a coarser k-mesh as a check (4 atoms, 5,324 k-points): 55 s on 4 vCPUs (Intel Xeon).", "r²SCAN single point (4 atoms, 2,560 k-points): 18 s on 4 vCPUs (AMD EPYC).", "Together these used 14 vCPU-minutes."]}}